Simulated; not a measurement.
{"formula": "KH3PO3F", "space_group": "P2_1/c", "property": "dielectric response", "method": {"name": "r²SCAN perturbation theory, at 0 K", "program": "dft"}, "notes": ["Any group that turns in the real crystal, and would add to the static permittivity, is held here in one orientation.", "The indices and the reflectance, at normal incidence, hold well below the gap and above the vibrations, and the polarisability is by Clausius and Mossotti's relation. A single permittivity is a mean over directions, and the single index and the reflectance follow from the mean electronic permittivity. The principal indices are listed lowest first, and the birefringence is their spread.", "Tensors have x along a and y in the plane of a and b, and a Born tensor is that of the atom at its site's listed position, with a row for each direction of the field. An element's sites are numbered in the structure's order.", "The listed frequencies are harmonic, at Γ and transverse, with each degenerate set given once. Stability away from Γ wasn't calculated.", "The remaining notes are on the crystal's structure and ground state.", "The gap in r²SCAN is typically 20 to 30% too narrow, by our tests."], "caution": "Some of these results are doubtful; see the notes after them.", "values": {"static_permittivity": 4.8, "electronic_permittivity": 2.12, "ionic_permittivity": 2.68, "refractive_index": 1.46, "principal_refractive_indices": [1.446, 1.453, 1.474], "birefringence": 0.029, "reflectance_below_the_gap": 0.035, "electronic_polarisability_Å3_per_formula_unit": 7.24, "static_permittivity_tensor": [[4.27, 0, 0.01], [0, 4.94, 0], [0.01, 0, 5.2]], "electronic_permittivity_tensor": [[2.15, 0, -0.03], [0, 2.09, 0], [-0.03, 0, 2.14]], "born_charges_e": [{"site": "K", "mean": 1.2, "tensor": [[1.22, 0.02, 0.07], [0, 1.18, -0.02], [0.04, 0.02, 1.2]]}, {"site": "H1", "mean": 0.82, "tensor": [[1.12, -0.34, -0.69], [-0.3, 0.45, 0.28], [-0.71, 0.32, 0.89]]}, {"site": "H2", "mean": -0.2, "tensor": [[-0.2, 0.05, 0.03], [0.03, -0.23, 0], [0.05, -0.01, -0.16]]}, {"site": "H3", "mean": 0.92, "tensor": [[0.7, -0.37, 0.4], [-0.65, 1.03, -0.72], [0.63, -0.65, 1.03]]}, {"site": "P", "mean": 2.59, "tensor": [[2.58, -0.4, -0.07], [-0.6, 2.34, 0.23], [-0.19, 0.17, 2.85]]}, {"site": "O1", "mean": -1.39, "tensor": [[-1.24, 0.2, 0.43], [0.2, -0.89, -0.09], [0.41, 0.03, -2.04]]}, {"site": "O2", "mean": -1.47, "tensor": [[-2.07, -0.29, 0.01], [-0.41, -1.06, 0.04], [0.09, 0.04, -1.29]]}, {"site": "O3", "mean": -1.48, "tensor": [[-1.24, 0.2, 0.05], [0.13, -1.79, -0.57], [0.04, -0.66, -1.41]]}, {"site": "F", "mean": -0.99, "tensor": [[-0.88, -0.17, -0.23], [-0.38, -1.03, -0.4], [-0.37, -0.36, -1.07]]}], "infrared_active_frequencies_cm-1": [56, 65, 78, 89, 90, 95, 96, 104, 119, 123, 127, 140, 150, 158, 162, 169, 186, 232, 235, 402, 402, 454, 455, 490, 503, 542, 565, 882, 892, 924, 924, 1010, 1011, 1023, 1026, 1045, 1066, 1086, 1101, 1128, 1141, 1193, 1199, 1262, 1269, 2115, 2115, 2508, 2509, 2810, 2816], "permittivity_that_each_adds": [0.01, 0.2, 0.01, 0.08, 0.0, 0.03, 0.07, 0.05, 0.08, 0.22, 0.03, 0.1, 0.25, 0.13, 0.31, 0.15, 0.0, 0.08, 0.01, 0.05, 0.01, 0.07, 0.02, 0.08, 0.0, 0.08, 0.03, 0.02, 0.01, 0.04, 0.01, 0.01, 0.0, 0.02, 0.01, 0.04, 0.05, 0.02, 0.01, 0.02, 0.03, 0.01, 0.01, 0.01, 0.01, 0.08, 0.05, 0.0, 0.0, 0.0, 0.06], "other_optical_frequencies_cm-1": [45, 65, 69, 77, 80, 86, 87, 90, 97, 111, 124, 125, 145, 145, 147, 153, 160, 172, 178, 186, 200, 200, 356, 357, 449, 449, 492, 501, 542, 549, 859, 859, 932, 933, 1001, 1003, 1016, 1024, 1033, 1038, 1085, 1098, 1118, 1138, 1188, 1213, 1309, 1313, 2097, 2194, 2511, 2511, 2731, 2734], "highest_polar_longitudinal_frequency_cm-1": 2927}, "structure": {"cell": {"a": 6.489, "b": 10.817, "c": 7.768, "beta": 125.33}, "sites": [["K", "4e", 0.059, 0.1833, 0.4492], ["H", "4e", 0.2781, 0.0343, 0.8741], ["H", "4e", 0.2844, 0.5586, 0.7334], ["H", "4e", 0.418, 0.7197, 0.0548], ["P", "4e", 0.3968, 0.0425, 0.2062], ["O", "4e", 0.2241, 0.0713, 0.9623], ["O", "4e", 0.337, 0.5095, 0.2177], ["O", "4e", 0.3709, 0.1526, 0.3142], ["F", "4e", 0.255, 0.7303, 0.4569]], "relaxed_in": "r²SCAN", "starting_structure": "a measured one from the Crystallography Open Database"}, "ground_state": {"method": "r²SCAN", "program": "dft", "energy_above_hull_meV_per_atom": 14, "magnetic_order": "none"}, "notes_on_the_results": {"notes": ["Of the 2.68 that the ions add to the mean permittivity, 0.31 comes from the vibration at 162 cm⁻¹ (kinetic energy 50% F and 45% K), 0.25 from that at 150 cm⁻¹ (51% K, 26% O and 11% P) and 0.22 from that at 123 cm⁻¹ (39% O, 28% K and 25% F). The lowest vibration that adds 0.1 or more is at 65 cm⁻¹ (34% O, 27% F, 20% P and 17% K), and adds 0.20. The polar vibrations' mean frequency, weighted by what each adds and taken over inverse squares, is 138 cm⁻¹.", "The lowest optical vibration's kinetic energy is 43% F, 25% K and 19% O, and the highest one's 93% H.", "A proton lies in a short hydrogen bond, which harmonic vibrations describe poorly.", "The structure's symmetry forbids piezoelectricity."], "on_the_method": {"known_error": "In our tests against measurements, in r²SCAN, electronic permittivities of main-group and closed-shell compounds were typically 4% too high (65 crystals), and static ones under 20 were 4% off (85, mostly measured at room temperature), but no tested crystal was molecular or hydrogen-bonded."}}, "run_times": {"this_property": ["r²SCAN DFPT Γ-point phonons, permittivity and Born charges with their ground state (36 atoms, 24 k-points, further k-points of its own for the field's response): 70 s on 16 vCPUs (AMD EPYC)."]}}